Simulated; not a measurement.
{"formula": "CaLaGaAl", "space_group": "F-43m", "property": "orbital make-up of the electronic states", "method": {"name": "r²SCAN, with Löwdin's projections of the states", "program": "our DFT code", "known_error": "In our tests on 61 crystals, our DFT code and VASP agreed within 0.05 eV on a centre and 1 point on a share nine times in ten, but another choice of orbitals often changes a share by 10 to 60% of itself, and typically moves a centre by 0.1 eV, or by 0.3 for an early metal's d and 0.7 for a metal's p."}, "notes": ["Our DFT code projects the states on free atoms' orbitals, made orthogonal by Löwdin's method, and our own script averages over energy, so counts and shares are approximate.", "A shell's centre is the mean energy of the middle 80% of its filled states, over all its element's atoms, and its marks are the means around their 10% and 90% points. Its count includes its share of the bonds, so a formally empty shell has one too.", "Energies are from the Fermi level, and states are counted down to −12 eV, or −17 for La 5d, Ga 4s, Ga 4p and Al 3p. A shell may have gaps between its marks, so its centre is a mean and needn't be a level. Weight in a distant band can pull a mark far out, and the centre too.", "Densities of states are of both spins, and are converged to about 5%, except beside narrow peaks and in dips. Those at the Fermi level are averaged over about 0.1 eV, so beside a steep edge they take in its tail.", "The rest of the states lies in shells that aren't named, such as most elements' outer s, or in no orbital, as between the atoms. Most metals' empty p shells aren't projected on, so their neighbours' counts and shares take in part of that weight.", "The empty d shell of Ca is projected on for the shares, and not for the counts.", "The d shells of Ca and La are wide enough to take in part of the neighbours' states, so their weight in the filled states and at the Fermi level can be too high.", "The f shell of La is empty in the free atom, so its count is mixed in from other states, and its weight in the filled states and at the Fermi level depends much on the projection."], "values": {"filled_shells": {"La 5d": {"electrons_per_atom": 2.4, "centre_eV": -2.13, "lower_mark_eV": -5.3, "upper_mark_eV": -0.4}, "La 4f": {"electrons_per_atom": 0.2, "centre_eV": -0.85, "lower_mark_eV": -3.0, "upper_mark_eV": -0.1}, "Ga 4s": {"electrons_per_atom": 1.4, "centre_eV": -5.95, "lower_mark_eV": -6.7, "upper_mark_eV": -3.6}, "Ga 4p": {"electrons_per_atom": 2.3, "centre_eV": -1.56, "lower_mark_eV": -3.8, "upper_mark_eV": -0.4}, "Al 3p": {"electrons_per_atom": 2.2, "centre_eV": -1.46, "lower_mark_eV": -3.7, "upper_mark_eV": -0.3}}, "states_at_the_fermi_level_per_eV_per_atom": 0.64, "mean_states_per_eV_per_atom_in_ranges_from_the_fermi_level": {"−1.5 to 0 eV": 0.64, "−0.3 to 0 eV": 0.69, "0 to 0.3 eV": 0.61, "0 to 1.5 eV": 0.78}, "shares_at_the_fermi_level_percent": {"La 5d": 28, "Al 3p": 23, "Ca 3d": 19, "Ga 4p": 17, "La 4f": 6, "Ga 4s": 2, "the rest": 6}, "states_at_the_fermi_level_per_eV_per_atom_of_its_element": {"Ca 3d": 0.48, "La 5d": 0.72, "La 4f": 0.15, "Ga 4s": 0.04, "Ga 4p": 0.44, "Al 3p": 0.58}}, "structure": {"cell": {"a": 7.488}, "sites": [["Ca", "4a", 0, 0, 0], ["La", "4b", 0.5, 0.5, 0.5], ["Ga", "4c", 0.25, 0.25, 0.25], ["Al", "4d", 0.75, 0.75, 0.75]], "relaxed_in": "r²SCAN", "starting_structure": "a calculated one from the Alexandria database"}, "ground_state": {"method": "r²SCAN", "program": "our DFT code", "energy_above_hull_meV_per_atom": 119, "magnetic_order": "none"}, "notes_on_the_results": {"notes": ["Within 1.5 eV of the Fermi level the density of states, per eV and atom and averaged over about 0.1 eV, is highest (1.82) at +1.45 eV. Within 1.5 eV of the Fermi level it is lowest (0.41) at +0.90 eV."]}, "run_times": {"this_property": ["Our DFT code, r²SCAN single point with density of states, 2 runs (4 atoms, 8×8×8 k-mesh, 15×15×15 k-mesh for the density of states): 12 s each on 4 vCPUs (AMD EPYC).", "Of these, the runs added for the analysis of the shells (methods run: r²SCAN) used 48 vCPU-seconds.", "Of these, the runs added for the analysis of the Fermi level (methods run: r²SCAN) used 48 vCPU-seconds.", "A calculation may also rest on runs that weren't added for it."]}}